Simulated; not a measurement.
{"formula": "Sc3Zr2N4", "space_group": "R-3m", "property": "optical response and colour of a metal", "method": {"name": "r²SCAN", "program": "dft", "known_error": "In our tests on 21 metals, its reflectance near 633 nm missed the measured one by 4 percentage points in the median, but by 19 to 28 in copper, TiN and AuAl₂, and in an earlier test by 38 in VN."}, "notes": ["The spectrum is that of independent particles, without local fields or spin–orbit coupling. The free electrons' damping isn't calculated, but taken as 0.1 eV. The transitions between bands are smeared by 0.1 eV, and their lifetimes, which would smooth peaks and dips, are left out.", "A reflectance is a flat surface's at normal incidence, and the colour is that of its mirror reflection in daylight. They and ε are means over polarisations. The film is free-standing and has that mean ε, and the sunlight is AM1.5G. The sphere is far smaller than the wavelength, and a value for a range is a mean over photon energy.", "The lowest plasmon is taken as the first energy at which ε₁ rises through zero with an ε₂ under 2, or under 5 if that zero is sharp. The strongest peak of energy loss can lie far higher. Over 8 eV ε₁ often grazes zero, so the plasmon can be many eV wide, and another zero could have counted. Its energy hasn't been tested against measurement."], "values": {"unscreened_plasma_energy_of_free_electrons_eV": 3.51, "least_unscreened_plasma_energy_over_polarisations_eV": 1.64, "polarisation_of_plasmon_and_onset": "across c", "lowest_plasmon_eV": 14.0, "interband_onset_eV": null, "reflectance_percent": {"450 nm": 35, "550 nm": 62, "633 nm": 63, "650 nm": 63}, "permittivity_at_633_nm": {"ε1": -9.9, "ε2": 14}, "interband_ε2": {"0.5 eV": 67, "0.75 eV": 27, "1 eV": 14, "1.25 eV": 21, "1.5 eV": 21, "2 eV": 12, "3 eV": 3.1, "5 eV": 5.0}, "plasmonic_quality_−ε1/ε2_at_633_nm": 0.71, "colour_CIELAB": {"L*": 82, "a*": -5, "b*": 25, "C*": 25}, "sunlight_absorbed_by_an_opaque_piece_percent": 41, "daylight_through_a_10_nm_film_percent": 45, "width_of_hyperbolic_range_eV": 0.26, "absorption_of_a_small_sphere_in_water_um2_per_um3": {"400 to 700 nm": 38, "700 to 1350 nm": 5.9}, "mean_interband_ε2_from_800_to_2500_nm": 25}, "structure": {"cell": {"a": 3.218, "c": 39.658}, "sites": [["Sc", "3a", 0, 0, 0], ["Sc", "6c", 0, 0, 0.2033], ["Zr", "6c", 0, 0, 0.3998], ["N", "6c", 0, 0, 0.1001], ["N", "6c", 0, 0, 0.3007]], "relaxed_in": "r²SCAN", "starting_structure": "a calculated one, made by putting other elements into a structure from the Materials Project or the Crystallography Open Database and relaxing it with the learned potential PET-OMat"}, "ground_state": {"method": "r²SCAN", "program": "dft", "energy_above_hull_meV_per_atom": 61, "magnetic_order": "none"}, "notes_on_the_results": {"notes": ["The free electrons' plasma energy is 3.51 eV (4.1 across c and 1.6 along c). The plasmon is given for light polarised across c, where the crystal conducts best. That polarisation's ε₁ first rises through zero at 2.85 eV, but with an ε₂ of 3.2 that is too damped to count as a plasmon. With such a loss a zero counts only if its width is under a fifth of its energy, and this one's width is 1.05 eV. The lowest zero that is sharp, or has little loss, is the plasmon at 14.00 eV. By axis, the lowest plasmons are: none under 8 eV (a zero at 2.85 eV is too damped) across c and 3.12 eV (a zero at 0.19 eV is too damped) along c.", "Up to 8 eV, the mean ε₂ of the transitions between bands has a local peak of 22 at 1.4 eV. For light polarised across c, the ε₂ of the transitions between bands is already over 1 at 0.3 eV, the lowest energy that is looked at, so no onset is given. A clear window, in which it stays under 1 just above the plasmon, is looked for only where the plasmon lies under 5 eV.", "At 633 nm, by axis, ε is −6.1 + 9.1i across c and −17 + 24i along c. Depending on the polarisation, it reflects 59% across c and 72% along c, a contrast of 14 points by the unrounded values.", "Between 0.5 and 5 eV, a small sphere of it in water absorbs with its most prominent peak at 2.56 eV, where its cross-section for each volume is 60 μm² per μm³ and ε is −2.2 + 3.7i for the polarisation that absorbs most. The sphere's plasmon needs ε₁ near −3.5 and a small ε₂.", "From 0.82 eV to 1.08 eV the crystal is hyperbolic: ε₁ is negative for one polarisation and positive for another, and in both larger in size than ε₂. The loss matters least at 0.92 eV, where ε is −31 + 23i across c and 16 + 7.0i along c. Its lower end is set by the positive ε₁, and just beyond it ε is 8.3 + 8.7i along c. Its upper end is set by the negative ε₁, and just beyond it ε is −16 + 17i across c."]}, "run_times": {"this_property": ["r²SCAN single point with independent-particle optics (9 atoms, 675 k-points, 63 empty bands): 24 min on 4 vCPUs (AMD EPYC)."]}}